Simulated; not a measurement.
{"step": "Mo((CH3)3CN)2Cl2* + AlH3* → Mo((CH3)3CN)2Cl* + AlH3Cl*", "face": "Mo(110)", "about": "Part of a network of reactions for the thermal atomic layer deposition of Mo on itself. The slab was cut from the crystal at rev-vdW-DF2's lattice (a = 3.149 Å), and is 6.7 Å thick, with its lowest 50% of atoms held. In rev-vdW-DF2's tests of this slab with Cl, CO and an adatom, a finer k-mesh than the energies' moved an energy of adsorption by up to 0.03 eV (1.5%), a wider cell (where the site was the same) by 0.02 eV (0.8%), and more held layers by 0.02 eV (0.9%), where the percentages are of those energies' mean size. ", "method": "Plane-wave PAW DFT in our DFT code. rev-vdW-DF2 made the structures and vibrations, from starts that learned potentials proposed, and r²SCAN+rVV10, optB88-vdW and RPBE are single points on those structures. optB88-vdW is close kin to rev-vdW-DF2, so their agreement shows little, and RPBE has no dispersion, so it binds large fragments too weakly. A star marks what is adsorbed. Each fragment is alone in its cell on a clean face, where a film that grows is crowded and rough. Energies are electronic, with no zero-point energy unless they say so. The slab is Mo100, with its lowest 50 atoms held, in a cell of 1.75 nm² by 25 Å, with a dipole correction. Its k-mesh is 2×2 shifted for structures and 3×3 for energies, which are extrapolated from a Gaussian smearing of 0.2 eV. Each energy had a search for lower electronic states. rev-vdW-DF2's also tested for a magnet, and the other methods have spin only where it found one. Wavenumbers are with the slab held still, so by the reduced mass the stretch of a bond to one of its atoms is too low, by up to about half where that atom is much the lighter. Reactants and products are each at their lowest found, and apart, from runs that aren't among those timed here. For a metal complex that any cycle doses, a whole silane, H2, O2, O3 and N2O, that is only among the forms in which it lands from the gas. Atoms count as bonded within 1.22 times the sum of their covalent radii plus 0.1 Å, and hollows of different stacking aren't told apart.", "search": "The learned potential PET-MAD began 36 scans and 80 guesses with the bonds half made, and refined the lowest, which it also tried at 24 other places. Another learned potential climbed from 32 copies of the lowest tops. A second search began from a low pose of Mo((CH3)3CN)2Cl2* that DFT had relaxed. DFT tried 2 of the lowest paths, and a lower one may exist. Moves between sites and conformers are taken to be faster than the step. One calculator jumped between all these structures, which is the likely cause of any warning on its trajectory's energy.", "known_errors": ["Against 15 barriers of small molecules on Ru, Rh, Ir and NiAl, derived from measurements (three are those of functionals that match molecular beams, one of them RPBE), the mean absolute error was 0.41 eV (46% of the mean size) in rev-vdW-DF2, 0.50 (55%) in r²SCAN+rVV10, 0.35 (39%) in optB88-vdW and 0.16 (18%) in RPBE. On average rev-vdW-DF2 put the 7 from the gas 0.56 eV (77%) too low, the 5 splittings on the surface 0.29 eV (31%) too low and the 3 recombinations 0.28 eV (22%) too high. In rev-vdW-DF2, 29 differences between them of over 0.2 eV (0.87 on average) were 58% off, and 86% had the right sign. So rev-vdW-DF2 missed our pass mark (0.2 eV and 25%, with differences under 50% off and 85% right in sign). RPBE met it. Trends between faces are barely tested. No measured case had a halogen, a precursor or a large ligand, or was on Mo or a silicide.", "In all 26 whole reactions that were checked against tabulated enthalpies (of metal halides, carbonyls and RuO₄), all four methods put the way from the gaseous precursor to the film too far uphill, by a mean 1.6 to 1.9 eV a molecule (47% to 57% of the mean size). Their spread doesn't show this error, and how it's shared among the steps is unknown.", "A random 162 steps were searched again on PET-MAD alone, about three times as hard and from another seed. In rev-vdW-DF2 its top was over 0.1 eV lower (about 14% of a typical barrier) in 24, and that much higher in 11. Only 10 of the lower ones were converged saddles that lead to the products, and those were at most 0.5 eV lower.", "As a test of the program alone, VASP made r²SCAN+rVV10 single points on the same structures for 1099 steps of smaller fragments without spin. Its barriers differed from our DFT code's by a mean 0.004 eV (0.6% of their mean size), and by at most 0.03."], "outcome": "The top is a saddle that was converged on DFT's forces, with a negative curvature along its mode. DFT relaxations from its two sides gave the structures before and after it. Those could stop at 0.05 eV/Å, so either may be a shelf and no true minimum. DFT also followed that first stretch, and its top lies 0.19 eV lower in rev-vdW-DF2.", "top_above_the_reactants_eV": {"rev-vdW-DF2": 0.74, "r²SCAN+rVV10": 0.77, "optB88-vdW": 0.81, "RPBE": 1.1, "range": "0.36 eV, 42% of their mean size (0.07 eV without RPBE)"}, "reaction_energy_eV": {"rev-vdW-DF2": 0.34, "r²SCAN+rVV10": 0.31, "optB88-vdW": 0.41, "RPBE": 0.12, "range": "0.29 eV, 98% of their mean size (0.10 eV without RPBE)", "signs": "agree"}, "rates": {"about": "By transition-state theory, at kT/h over the highest in free energy of the top and the two sides, with no tunnelling, diffusion or count of equivalent paths. Where two fragments meet, a constant is per site, and is to be multiplied by both coverages. The adsorbate's atoms vibrate harmonically on a rigid slab, with imaginary modes and those under 50 cm⁻¹ raised to that, which understates the entropy of what is loosely bound.", "°C": [200, 300, 400], "forward": {"rev-vdW-DF2_zero_point_change_to_the_top_eV": -0.02, "rev-vdW-DF2_prefactor_over_the_top_at_300_°C_per_s": "7.0e+11", "log10_rate_constant_per_s": {"rev-vdW-DF2": [4.2, 5.5, 6.4], "r²SCAN+rVV10": [3.8, 5.2, 6.2], "optB88-vdW": [3.5, 4.9, 5.9], "RPBE": [0.4, 2.3, 3.7], "range": [3.8, 3.2, 2.7], "range_without_RPBE": [0.7, 0.6, 0.5]}}, "backward": {"rev-vdW-DF2_zero_point_change_to_the_top_eV": -0.01, "rev-vdW-DF2_prefactor_over_the_top_at_300_°C_per_s": "3.3e+11", "log10_rate_constant_per_s": {"rev-vdW-DF2": [7.4, 8.1, 8.6], "r²SCAN+rVV10": [6.7, 7.5, 8.1], "optB88-vdW": [7.4, 8.1, 8.6], "RPBE": [1.2, 3.0, 4.2], "range": [6.2, 5.1, 4.4], "range_without_RPBE": [0.7, 0.6, 0.5]}}}, "in_rev-vdW-DF2": {"apart": {"Mo((CH3)3CN)2Cl2*": "Mo to 3 Mo; N to 1 Mo (×2); Cl to 3 Mo (×2)", "AlH3*": "Al to 3 Mo; H to 1 Mo (×2)", "AlH3Cl*": "Al to 3 Mo; H to 1 Mo (×2); H to 3 Mo", "Mo((CH3)3CN)2Cl*": "Mo to 4 Mo; N to 1 Mo; N to 2 Mo; Cl to 2 Mo"}, "along_the_path": {"before": {"eV_against_the_top_on_the_structures_mesh": -0.24, "parting_Mo1–Cl31_Å": 2.54, "forming_Cl31–Al32_Å": 3.58, "bonded": "Mo to 4 Mo; N to 2 Mo; N to 1 Mo; Cl to 3 Mo; Cl to 1 Mo; Al to 3 Mo; H to 1 Mo (×3)"}, "top": {"eV_against_the_top_on_the_structures_mesh": 0.0, "parting_Mo1–Cl31_Å": 3.09, "forming_Cl31–Al32_Å": 2.62, "bonded": "Mo to 4 Mo; N to 2 Mo; N to 1 Mo; Cl to 3 Mo; Cl to 1 Mo; Al to 4 Mo; H to 1 Mo (×3)"}, "after": {"eV_against_the_top_on_the_structures_mesh": -0.64, "parting_Mo1–Cl31_Å": 5.83, "forming_Cl31–Al32_Å": 2.14, "bonded": "Mo to 4 Mo; N to 2 Mo; N to 1 Mo; Cl to 3 Mo; Al to 3 Mo; H to 1 Mo (×3)"}}, "at_the_top": {"bonds_to_the_slab_Å": {"Mo1–Mo(s)": [2.62, 2.65, 2.66, 3.36], "N15–Mo(s)": [2.18, 2.25], "N29–Mo(s)": [1.98], "Cl30–Mo(s)": [2.52, 2.62, 2.73], "Cl31–Mo(s)": [2.65], "Al32–Mo(s)": [2.54, 2.58, 2.81, 3.07], "H33–Mo(s)": [1.91], "H34–Mo(s)": [1.92], "H35–Mo(s)": [1.88]}, "own_bonds_Å": {"C2–C6": 1.54, "C6–C7": 1.53, "C6–C11": 1.53, "Mo1–N15": 2.02, "C6–N15": 1.5, "C16–C20": 1.53, "C20–C21": 1.54, "C20–C25": 1.54, "Mo1–N29": 1.94, "C20–N29": 1.48, "Mo1–Cl30": 2.99, "Cl31–Al32": 2.62, "Al32–H33": 1.74, "Al32–H34": 1.79, "Al32–H35": 1.75}, "bader_charge_e": -2.1, "bader_charges_e": {"Mo1": 0.97, "C2": -0.02, "C6": 0.33, "C7": 0.01, "C11": -0.01, "N15": -1.18, "C16": -0.02, "C20": 0.36, "C21": 0.02, "C25": 0.01, "N29": -1.11, "Cl30": -0.63, "Cl31": -0.73, "Al32": 1.83}, "work_function_eV": {"clean": 4.84, "with_it": 3.73}, "d_band_centre_of_the_bonded_atoms_when_clean_eV": -0.2, "largest_move_of_a_slab_atom_Å": 0.22, "wavenumbers_cm-1": "105i 59 67 73 77 86 93 99 106 120 126 137 158 172 180 186 191 204 212 220 231 241 245 257 267 285 290 291 342 345 361 382 390 395 463 480 483 490 507 520 575 612 624 754 771 864 876 877 894 895 901 920 960 969 977 979 995 1006 1067 1120 1129 1141 1166 1181 1183 1186 1203 1292 1293 1310 1325 1338 1339 1349 1362 1377 1393 1396 1408 1413 1424 1430 1433 1445 1446 1452 1456 2698 2701 2842 2882 2904 2939 2941 2947 2959 2976 2977 2988 3001 3005 3010 3012 3022 3024", "structure_Å": "Mo1 0.00 0.00 2.10; C2 -1.95 -0.09 4.30; H3 -2.56 -0.25 5.20; H4 -1.37 0.83 4.46; H5 -1.27 -0.96 4.22; C6 -2.86 0.05 3.06; C7 -3.77 1.27 3.26; H8 -4.29 1.20 4.23; H9 -4.54 1.31 2.48; H10 -3.20 2.21 3.23; C11 -3.71 -1.21 2.95; H12 -4.30 -1.37 3.87; H13 -3.10 -2.11 2.77; H14 -4.49 -1.12 2.15; N15 -1.99 0.21 1.84; C16 2.08 3.68 2.94; H17 2.97 3.14 2.58; H18 2.38 4.29 3.81; H19 1.73 4.42 2.17; C20 0.94 2.72 3.30; C21 -0.30 3.54 3.66; H22 -0.08 4.24 4.48; H23 -1.14 2.90 3.96; H24 -0.64 4.14 2.78; C25 1.39 1.88 4.51; H26 0.65 1.11 4.78; H27 2.34 1.37 4.30; H28 1.54 2.52 5.39; N29 0.62 1.84 2.16; Cl30 2.98 -0.17 2.04; Cl31 -0.19 -3.03 2.69; Al32 1.60 -4.79 1.96; H33 0.36 -6.02 1.94; H34 3.01 -5.90 2.03; H35 2.59 -3.36 1.83; Mo(s) -2.25 1.57 0.16; Mo(s) -1.32 -0.93 0.03; Mo(s) 0.54 1.76 0.18; Mo(s) 1.44 -0.87 0.04; Mo(s) 3.26 1.63 0.01; Mo(s) 4.24 -0.98 0.01; Mo(s) -0.41 -3.43 0.08; Mo(s) 0.47 -6.09 0.03; Mo(s) 3.28 -6.11 0.14; Mo(s) 2.39 -3.44 -0.04"}}, "notes": ["Whatever has over nine atoms other than H is in a wider cell than the rest. Each energy is taken against its own cell's clean slab."], "doubts": ["Some of these results are doubtful; see the notes after them."], "notes_on_the_results": {"doubts": ["AlH3Cl* is 0.12 eV higher in rev-vdW-DF2 in the lowest pose found with no bond past the usual limit.", "The minimum just after the top lies 0.25 eV below the products apart, so the way back from there is that much higher."]}, "run_times": ["a search for a fragment's poses with the learned potential PET-MAD (131 atoms): 2,173 s on 16 vCPUs (AMD EPYC).", "a search for a step's saddles with the learned potential PET-MAD, 2 runs (135 atoms): 2,057 to 5,487 s each on 16 vCPUs (AMD EPYC).", "rev-vdW-DF2 search for a saddle and its ends in our DFT code, with the learned potential PET-MAD choosing the steps, 4 runs (135 atoms): 1,312 to 2,321 s each on 16 vCPUs (AMD EPYC).", "rev-vdW-DF2 relaxation of a slab in our DFT code (100 atoms): 112 s on 16 vCPUs (AMD EPYC).", "rev-vdW-DF2 single point on a slab in our DFT code, with a search for lower electronic states, 2 runs (100 atoms): 64 to 610 s each on 16 vCPUs (AMD EPYC).", "r²SCAN+rVV10 single point on a slab in our DFT code, with a search for lower electronic states, 2 runs (100 to 135 atoms): 253 to 319 s each on 16 vCPUs (AMD EPYC).", "optB88-vdW single point on a slab in our DFT code, with a search for lower electronic states, 2 runs (100 to 135 atoms): 78 to 183 s each on 16 vCPUs (AMD EPYC).", "RPBE single point on a slab in our DFT code, with a search for lower electronic states, 2 runs (100 to 135 atoms): 63 to 98 s each on 16 vCPUs (AMD EPYC).", "searches for saddles and their ends with a learned potential, and not DFT (135 atoms): 33 s on one shared H100.", "a run of our DFT code that needed more memory (135 atoms): 1,021 s on 16 vCPUs (Intel Xeon).", "rev-vdW-DF2 single point on a slab in our DFT code, with a search for lower electronic states (135 atoms): 314 s on 32 vCPUs (Intel Xeon).", "rev-vdW-DF2 force constants of an adsorbate by finite differences in our DFT code, 6 runs (135 atoms): 1,418 to 2,049 s each on 16 vCPUs (AMD EPYC, Intel Xeon)."]}